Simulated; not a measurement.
{"formula": "Ca2Cu3O5", "space_group": "Cmmm", "property": "thermal expansion", "method": {"name": "the quasi-harmonic approximation to first order (Grüneisen's relation), by finite displacements in r²SCAN", "program": "The DFT code for the forces and stresses, with our own scripts for the phonons and their sums", "known_error": "In our test of r²SCAN on 31 insulators without moments, mostly simple and all bonded in three dimensions, the mean coefficient near 300 K was typically 9% from the measured one, and nine in ten were within 20%, while the seven whose axes were compared, all uniaxial, were typically 1 × 10⁻⁶/K off along an axis and 4 at worst, which a crystal that expands more may exceed."}, "notes": ["The phonons are frozen waves at one special wavevector, in a supercell of 40 atoms, with the crystal pulled and pushed by up to 0.8%.", "The modes and the stiffness are kept as at 0 K, so above 300 K a real crystal's coefficient usually rises further than these do.", "The full quasi-harmonic approximation, which lets the crystal soften as it swells, tends to overshoot in insulators. Here the full approximation takes each frequency as a straight line in the strain. In our test on seven cubic crystals, a fifth to a third of its rise over the first-order value came from that simplification.", "The listed modes are at the volume of 0 K, and their Grüneisen parameters are for pressure from all sides. A single mode's is less sure than a group's, above all at a low frequency.", "Left out are defects, melting and other changes of phase, and any anharmonicity beyond the modes' shift with strain.", "The spins are held in their order of 0 K at every temperature, so the change of volume as that order is lost, as in Invar, is left out too, as is their heat capacity.", "Heat's excitation of an ion's low-lying d or f levels isn't calculated, so where such levels are unequally filled the axes can be far off.", "A mean coefficient is over the directions, and at one temperature unless a range is named. The bulk moduli are Reuss's bound. Those at 0 and 300 K are the static lattice's at those temperatures' volumes, so they have only the softening that comes from swelling. The modes are grouped by frequency, and their Grüneisen parameters are weighted by heat capacity. Those, the thermal pressures and any compliances are at the volume of 0 K with zero-point motion, and the mean coefficient is the thermal pressure over three times the modulus there.", "Wavevectors q are in the reciprocal axes of the conventional cell.", "The remaining notes are on the crystal's structure and ground state.", "r²SCAN can choose the wrong magnetic order, or give one to a crystal that really has none."], "caution": "Some of these results are doubtful; see the notes after them.", "values": {"mean_linear_expansion_at_300_K_1e-6_per_K": 13.2, "expansion_by_axis_at_300_K_1e-6_per_K": {"a": 8.7, "b": 5.2, "c": 26}, "thermal_pressure_by_axis_at_300_K_MPa_per_K": {"a": 4.3, "b": 4.0, "c": 4.3}, "compliances_at_0_K_per_TPa": {"S11": 4.12, "S22": 4.18, "S33": 6.61, "S12": -2.1, "S13": -0.2, "S23": -0.53}, "mean_linear_expansion_by_temperature_1e-6_per_K": {"100 K": 6.2, "200 K": 11.2, "300 K": 13.2, "400 K": 14.1, "500 K": 14.5, "700 K": 14.9, "1000 K": null, "1300 K": null}, "mean_linear_expansion_from_300_to_1000_K_1e-6_per_K": null, "fully_quasi_harmonic_expansion_at_300_K_1e-6_per_K": 14.0, "mean_gruneisen_parameter_at_300_K": 1.47, "mean_frequency_by_third_of_the_modes_cm-1": {"lowest": 155, "middle": 249, "highest": 484}, "gruneisen_parameter_by_third_of_the_modes": {"lowest": 1.6, "middle": 1.6, "highest": 1.1}, "part_of_mean_expansion_by_third_of_the_modes_1e-6_per_K": {"lowest": 5.6, "middle": 5.0, "highest": 2.6}, "thermal_pressure_at_300_K_MPa_per_K": 4.3, "zero_point_swelling_percent_of_volume": 0.91, "volume_at_300_K_Å3_per_atom": 11.93, "density_at_300_K_g_per_cm3": 4.88, "static_bulk_modulus_GPa": 112, "bulk_modulus_at_0_K_GPa": 108, "bulk_modulus_at_300_K_GPa": 105, "heat_capacity_at_constant_pressure_at_300_K_J_per_K_mol_atoms": 21.1, "specific_heat_at_300_K_J_per_g_K": 0.601, "calculated_wavevectors": [{"at": "q = (1/4, 3/4, 1/4)", "modes_as_cm-1_and_gruneisen_parameter": [[97, 0.7], [103, 0.2], [122, 1.3], [130, 1.3], [137, 0.8], [181, 2.75], [187, 2.1], [190, 2.76], [193, 2.68], [205, 1.89], [208, 2.47], [220, 1.72], [227, 1.62], [233, 1.26], [238, 1.77], [251, 1.73], [257, 1.65], [275, 0.93], [288, 1.13], [295, 1.27], [301, 1.03], [350, 1.29], [395, 1.18], [459, 1.17], [472, 1.14], [502, 1.17], [542, 1.05], [576, 1.02], [619, 0.91], [622, 0.92]]}]}, "structure": {"cell": {"a": 3.857, "b": 19.076, "c": 3.192}, "sites": [["Ca", "4i", 0, 0.1005, 0], ["Cu", "2c", 0.5, 0, 0.5], ["Cu", "4j", 0, 0.3004, 0.5], ["O", "2d", 0, 0, 0.5], ["O", "4j", 0, 0.2, 0.5], ["O", "4j", 0, 0.3999, 0.5]], "relaxed_in": "r²SCAN", "starting_structure": "a calculated one, made by putting other elements into a structure from the Materials Project or the Crystallography Open Database and relaxing it with the learned potential PET-OMat"}, "ground_state": {"method": "r²SCAN", "program": "dft", "energy_above_hull_meV_per_atom": 28, "magnetic_order": "antiferromagnetic"}, "notes_on_the_results": {"notes": ["The wavevectors were chosen by the learned potential PET-OMat, which gives 18.3 × 10⁻⁶/K for the mean coefficient at 300 K, on a structure that the potential relaxed and DFT didn't. DFT's coefficient is far from that, so how much is missed by sampling so few wavevectors isn't known.", "By 1000 K its length along an axis has changed by over 1.7%, beyond which this first-order theory isn't trusted. At face value, and if the crystal stays solid, its mean coefficients in 10⁻⁶/K are 15.2 at 1000 K, 15.3 at 1300 K and an average of 14.7 from 300 to 1000 K, none of which is counted as a result.", "The Grüneisen parameter of each group of modes may be off by 0.4 or more.", "No mode at these wavevectors has a negative Grüneisen parameter.", "In DFT the crystal has no imaginary mode at the wavevectors that were calculated for these numbers, near the volume that zero-point motion gives it. It is stable throughout the zone in the learned potential PET-OMat, on a structure that the potential relaxed and DFT didn't.", "A separate calculation of its harmonic spectrum, by frozen waves, found no imaginary mode at its own wavevectors.", "The remaining notes are on the crystal's structure and ground state.", "Learned potentials relaxed some other structures of this formula and put them higher, and DFT didn't calculate them, so one may still be lower.", "Without a U, the gap in r²SCAN of a compound with moments on an open d shell can be several times too narrow."]}, "run_times": {"this_property": ["The learned potential PET-OMat, relaxation, and quasi-harmonic phonons in supercells (10-atom unit cell): 2.0 min on 4 vCPUs (Intel Xeon).", "r²SCAN single point, 124 runs (spin-polarised): from 14 s (20 atoms, 243 k-points) to 5.1 min (40 atoms, 128 k-points) on 16 vCPUs, summing to 3.8 h.", "Together these used 61 vCPU-hours."]}}